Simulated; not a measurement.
{"formula": "Tl2SrSnO6", "space_group": "R3", "property": "electric field gradients and quadrupole couplings", "method": {"name": "r²SCAN", "program": "dft", "known_error": "In our tests on 74 crystals, 83 quadrupole couplings of various elements lay typically 10% from the measured ones, and within 25% four times in five, though small ones can be far off."}, "notes": ["The gradients are for atoms at rest. Vzz is the tensor's principal value of largest size. A coupling is the size of eQVzz/h, for the isotope's tabulated quadrupole moment Q (Stone, IAEA, INDC(NDS)-0833, 2021). A site's number counts its element's sites in the structure's order.", "Spin–orbit coupling is left out, which can move the gradients at and beside Tl and Sn. In our tests it moved some heavy elements' by next to nothing, and Bi's in Bi₂Se₃ by over half.", "We haven't compared a gradient at Tl1 and Tl2 with measurement, so the known error doesn't cover it.", "The remaining notes are on the crystal's structure and ground state.", "The gap of an oxide of Zn, Cd, In or tetravalent Sn in r²SCAN is often half the real one."], "structure": {"cell": {"a": 5.762, "c": 15.208}, "sites": [["Tl", "3a", 0, 0, 0], ["Tl", "3a", 0, 0, 0.4925], ["Sr", "3a", 0, 0, 0.2206], ["Sn", "3a", 0, 0, 0.7049], ["O", "9b", 0.004, 0.3604, 0.4365], ["O", "9b", 0.0265, 0.7422, 0.6136]], "relaxed_in": "r²SCAN", "starting_structure": "a calculated one from the Alexandria database"}, "values": {"sites": {"Tl1": {"Vzz_1e21_V_per_m2": 23.7, "asymmetry": 0.0}, "Tl2": {"Vzz_1e21_V_per_m2": 7.55, "asymmetry": 0.0}, "Sr": {"Vzz_1e21_V_per_m2": 4.95, "asymmetry": 0.0, "isotope": "87Sr", "quadrupole_coupling_size_MHz": 36.5, "highest_NQR_line_MHz": 6.08}, "Sn": {"Vzz_1e21_V_per_m2": 1.01, "asymmetry": 0.0}, "O1": {"Vzz_1e21_V_per_m2": -8.44, "asymmetry": 0.76, "Vzz_axis": "at 76° to its shortest bond (to Sn)", "isotope": "17O", "quadrupole_coupling_size_MHz": 5.22, "highest_NQR_line_MHz": 1.44}, "O2": {"Vzz_1e21_V_per_m2": -7.32, "asymmetry": 0.74, "Vzz_axis": "at 74° to its shortest bond (to Sn)", "isotope": "17O", "quadrupole_coupling_size_MHz": 4.53, "highest_NQR_line_MHz": 1.25}}}, "ground_state": {"method": "r²SCAN", "program": "dft", "energy_above_hull_meV_per_atom": 64, "magnetic_order": "none"}, "notes_on_the_results": {"notes": ["By Löwdin's projections, O1's p orbital along the axis of Vzz holds 1.80 electrons, and the two across it 1.59 each on average; O2's p orbital along the axis of Vzz holds 1.78 electrons, and the two across it 1.60 each on average. These counts move charge from anions to cations, so they compare only between sites with like neighbours, and to about 0.03 electron. In our tests such counts followed large changes of a gradient, but not always those of about 10%."]}, "run_times": {"this_property": ["r²SCAN single point with electric field gradients (10 atoms, 320 k-points): 21 s on 4 vCPUs (Intel Xeon).", "r²SCAN single point (10 atoms, 320 k-points): 31 s on 4 vCPUs (Intel Xeon).", "Together these used 3.5 vCPU-minutes."]}}